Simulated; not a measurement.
{"formula": "La2Ni5Zn2", "space_group": "R-3m", "property": "electric field gradients and quadrupole couplings", "method": {"name": "r²SCAN", "program": "our DFT code", "known_error": "In our tests on 74 crystals, 83 quadrupole couplings of various elements lay typically 10% from the measured ones, and within 25% four times in five, though small ones can be far off."}, "notes": ["The gradients are for atoms at rest. Vzz is the tensor's principal value of largest size. A coupling is the size of eQVzz/h, for the isotope's tabulated quadrupole moment Q (Stone, IAEA, INDC(NDS)-0833, 2021). A site's number counts its element's sites in the structure's order."], "caution": "Some of these results are doubtful; see the notes after them.", "values": {"sites": {"La1": {"Vzz_1e21_V_per_m2": 3.23, "asymmetry": 0.0, "Vzz_axis": "along c", "isotope": "139La", "quadrupole_coupling_size_MHz": 16.1, "highest_NQR_line_MHz": 3.45}, "La2": {"Vzz_1e21_V_per_m2": 17.1, "asymmetry": 0.0, "Vzz_axis": "along c (towards a neighbouring La)", "isotope": "139La", "quadrupole_coupling_size_MHz": 85.0, "highest_NQR_line_MHz": 18.2}, "Ni1": {"Vzz_1e21_V_per_m2": -0.58, "asymmetry": 0.0, "isotope": "61Ni", "quadrupole_coupling_size_MHz": 2.28, "highest_NQR_line_MHz": 1.14}, "Ni2": {"Vzz_1e21_V_per_m2": 0.25, "asymmetry": 0.0, "isotope": "61Ni", "quadrupole_coupling_size_MHz": 0.966, "highest_NQR_line_MHz": 0.483}, "Ni3": {"Vzz_1e21_V_per_m2": -3.95, "asymmetry": 0.83, "isotope": "61Ni", "quadrupole_coupling_size_MHz": 15.5, "highest_NQR_line_MHz": 8.57}, "Zn1": {"Vzz_1e21_V_per_m2": -6.23, "asymmetry": 0.0, "isotope": "67Zn", "quadrupole_coupling_size_MHz": 18.4, "highest_NQR_line_MHz": 5.52}, "Zn2": {"Vzz_1e21_V_per_m2": 5.58, "asymmetry": 0.66, "isotope": "67Zn", "quadrupole_coupling_size_MHz": 16.5, "highest_NQR_line_MHz": 4.61}}}, "structure": {"cell": {"a": 5.124, "c": 37.047}, "sites": [["La", "6c", 0, 0, 0.3543], ["La", "6c", 0, 0, 0.4433], ["Ni", "6c", 0, 0, 0.1112], ["Ni", "6c", 0, 0, 0.2227], ["Ni", "18h", 0.1666, 0.8334, 0.7242], ["Zn", "3a", 0, 0, 0], ["Zn", "9d", 0.5, 0, 0.5]], "relaxed_in": "r²SCAN", "starting_structure": "a guess, made by putting other elements into another crystal's structure, and relaxing or resizing it with learned potentials"}, "ground_state": {"method": "r²SCAN", "program": "our DFT code", "energy_above_hull_meV_per_atom": 46, "magnetic_order": "none"}, "notes_on_the_results": {"notes": ["The gradient at Ni1, Ni2 and Ni3 is less sure than the known error says. In our repeats of gradients over 0.3 × 10²¹ V/m² that passed our other checks, our DFT code's and VASP's sizes differed by over a quarter at 17 of 48 sites of Ni and 12 of 44 of Ir, against 4% of all others.", "At Ni1, Ni2, Ni3, Zn1 and Zn2, a coarser mesh of k-points may change the gradient by up to a quarter, or by 0.04 × 10²¹ V/m² where it is small.", "Where the asymmetry is near 1, Vzz's sign and axis say little."]}, "run_times": {"this_property": ["Our DFT code, r²SCAN single point with electric field gradients, 2 runs (18 atoms): 34 s (392 k-points) and 48 s (784 k-points) on 16 vCPUs (Intel Xeon)."]}}